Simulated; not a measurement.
{"formula": "ZrGe2O6", "space_group": "P-31m", "property": "orbital make-up of the electronic states", "method": {"name": "r²SCAN, with Löwdin's projections of the states", "program": "our DFT code", "known_error": "In our tests on 61 crystals, our DFT code and VASP agreed within 0.05 eV on a centre and 1 point on a share nine times in ten, but another choice of orbitals often changes a share by 10 to 60% of itself, and typically moves a centre by 0.1 eV, or by 0.3 for an early metal's d and 0.7 for a metal's p."}, "notes": ["Our DFT code projects the states on free atoms' orbitals, made orthogonal by Löwdin's method, and our own script averages over energy, so counts and shares are approximate.", "A shell's centre is the mean energy of the middle 80% of its filled states, over all its element's atoms, and its marks are the means around their 10% and 90% points. Its count includes its share of the bonds, so a formally empty shell has one too.", "What a shell has below the lowest energy that is counted, as in the 2s bands of N, O and F, is left out, so its count can be short.", "Energies are from the valence-band top, and states are counted down to −12 eV, or −17 for Ge 4s. A shell may have gaps between its marks, so its centre is a mean and needn't be a level. Weight in a distant band can pull a mark far out, and the centre too.", "The shares of the highest filled and the lowest empty state are means over any states that are degenerate with them. Those within 0.3 eV can differ, since a flatter band nearby can outweigh that state.", "The rest of the states lies in shells that aren't named, such as most elements' outer s, or in no orbital, as between the atoms. Most metals' empty p shells aren't projected on, so their neighbours' counts and shares take in part of that weight.", "The remaining notes are on the crystal's structure and ground state.", "The gap in r²SCAN is typically 20 to 30% too narrow, by our tests."], "structure": {"cell": {"a": 4.871, "c": 4.579}, "sites": [["Zr", "1a", 0, 0, 0], ["Ge", "2d", "1/3", "2/3", 0.5], ["O", "6k", 0.3528, 0, 0.2736]], "relaxed_in": "r²SCAN", "starting_structure": "a calculated one, made by putting other elements into a structure from the Materials Project or the Crystallography Open Database and relaxing it with the learned potential PET-OMat"}, "values": {"filled_shells": {"Zr 4d": {"electrons_per_atom": 1.6, "centre_eV": -3.22, "lower_mark_eV": -6.1, "upper_mark_eV": -0.9}, "Ge 4s": {"electrons_per_atom": 0.6, "centre_eV": -7.35, "lower_mark_eV": -8.1, "upper_mark_eV": -5.8}, "Ge 4p": {"electrons_per_atom": 0.9, "centre_eV": -4.38, "lower_mark_eV": -5.6, "upper_mark_eV": -2.4}, "O 2p": {"electrons_per_atom": 5.0, "centre_eV": -2.43, "lower_mark_eV": -5.9, "upper_mark_eV": -0.4}}, "shares_within_0.3_eV_of_the_valence_band_top_percent": {"O 2p": 96, "Zr 4d": 2, "the rest": 1}, "shares_within_0.3_eV_of_the_conduction_band_bottom_percent": {"Zr 4d": 73, "Ge 4s": 15, "O 2p": 9, "Ge 4p": 1, "the rest": 3}, "shares_of_the_highest_filled_state_percent": {"O 2p": 98, "Zr 4d": 1, "the rest": 1}, "shares_of_the_lowest_empty_state_percent": {"Zr 4d": 72, "Ge 4s": 18, "O 2p": 7, "Ge 4p": 1, "the rest": 3}}, "ground_state": {"method": "r²SCAN", "program": "our DFT code", "energy_above_hull_meV_per_atom": 35, "magnetic_order": "none"}, "run_times": {"this_property": ["Our DFT code, r²SCAN single point with density of states (9 atoms, 6×6×6 k-mesh, 2,028-point k-mesh for the density of states): 6 s on 16 vCPUs (AMD EPYC)."]}}